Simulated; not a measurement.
{"material": "amorphous Si₀.₆Ge₀.₄O₂ on GaN", "family": "amorphous insulators on GaN and silicon carbide", "design": {"channel": "GaN", "host": "Si", "guest": "Ge", "share": 0.4, "nitrogen": 0}, "what": "one periodic stack of amorphous Si₀.₆Ge₀.₄O₂ and GaN(0001), with two interfaces", "formula": "Ga120Ge16H18N120O89Si24", "method": "Quenched from the melt with the learned potential PET-MAD, and partly relaxed in r²SCAN with the channel's inner planes held. The barriers use this stack's line-up, HSE06 edges for the channel, and dielectric-dependent PBE0 edges for the vibrating glass. The channel is two mirrored halves, whose backs are capped with hydrogen and face each other across a gap.", "check_against_measurements": {"summary": "Barriers for holes were compared with 18 photoemission values from three groups, mostly of simple oxides on GaN. A change of insulator within one group's values was 0.63 eV off, against 1.03 eV for predicting no change, but among the metal oxides alone it was hardly better than predicting no change. Barriers for electrons failed the same check (1.6 eV off, no better than no change), and oxynitrides, the interface's own dipole and the other properties are unchecked.", "properties": {"barrier for holes": {"bar": "missed, with an error in a change of 0.63 eV, where 0.5 was allowed and predicting no change gives 1.03", "least_change_taken_as_resolved": "0.65 eV"}}, "failed": {"barrier for electrons": "an error in a change of 1.63 eV, against a bar of 0.50 and 1.60 for predicting no change"}}, "known_limit": "Against 12 measured cases on GaN and SiC, ten of this method's conduction edges were within about 0.8 eV, as often high as low. MgO's was about 3 eV too low, and that of an oxide of Al and Ti 1.5 eV too high. So a change in the barrier for electrons between insulators was no better than predicting none.", "caveats": ["By our own rule, a cell is partly crystallised if its cations' strongest Bragg peak is over half a perfect crystal's. Glassy ones have 0.15 to 0.4 of it, and some lie between.", "The hybrid's gaps of these glasses can miss those of real films by about 2 eV either way. Silica's is 9.9 eV against a measured 8.9 (Afanas'ev and Stesmans, 2000), and MgO's barriers on GaN are 2.3 eV for holes and 0.1 for electrons, against a measured 1.2 and 2.8 (Supardan and colleagues, 2019)."], "against_photoemission": "This very pair wasn't compared. In the check's SiO₂ on GaN, the barrier for holes is within 0.1 eV of the median of 2 series of measurements (whose values span 1.2 eV). This design may miss by another amount.", "quench_ps": 13.8, "partly_crystallised": false, "strongest_bragg_peak_of_the_cations": 0.243, "barriers_ev": {"electrons": 2.562, "holes": 2.826}, "r2scan_gap_at_one_k_point_ev": 1.521, "largest_force_left_ev_angstrom": 0.051, "structure_from_learned_potential": {"lattice_angstrom": [[9.567, 5.524, 0.0], [-9.567, 5.524, 0.0], [0.0, 0.0, 48.102]], "sites_fractional": [["Ga", 0.9996, 0.4994, 0.5825], ["Ga", 0.1705, 0.8395, 0.5846], ["Ga", 0.0017, 0.9949, 0.5835], ["Ga", 0.1648, 0.3272, 0.5858], ["Ga", 0.3341, 0.6686, 0.5834], ["Ga", 0.3377, 0.1708, 0.5834], ["Ga", 0.5065, 0.4985, 0.5852], ["Ga", 0.6643, 0.831, 0.5829], ["Ga", 0.5037, 0.0019, 0.5814], ["Ga", 0.6694, 0.3337, 0.5831], ["Ga", 0.835, 0.6695, 0.5819], ["Ga", 0.8364, 0.1655, 0.5828], ["N", 0.1669, 0.6696, 0.5709], ["N", 0.3368, 0.0034, 0.57], ["N", 0.1668, 0.1639, 0.5704], ["N", 0.3342, 0.4973, 0.5729], ["N", 0.5017, 0.8336, 0.5695], ["N", 0.5041, 0.3352, 0.5695], ["N", 0.6654, 0.6671, 0.5692], ["N", 0.8341, 0.9945, 0.5704], ["N", 0.6726, 0.1686, 0.5691], ["N", 0.8332, 0.5015, 0.5698], ["N", 0.0038, 0.8332, 0.5693], ["N", 0.0036, 0.3337, 0.57], ["Ga", 0.1666, 0.6676, 0.5299], ["Ga", 0.3333, 0.0007, 0.5295], ["Ga", 0.1668, 0.1665, 0.5298], ["Ga", 0.3336, 0.4989, 0.5308], ["Ga", 0.5006, 0.8333, 0.529], ["Ga", 0.5007, 0.3339, 0.5295], ["Ga", 0.6659, 0.6664, 0.5292], ["Ga", 0.8335, 0.9988, 0.5296], ["Ga", 0.6678, 0.1675, 0.5291], ["Ga", 0.8328, 0.5, 0.5293], ["Ga", 0.0008, 0.8336, 0.5292], ["Ga", 0.0009, 0.3332, 0.5296], ["N", 0.0, 0.5, 0.516], ["N", 0.1667, 0.8333, 0.516], ["N", 0.0, 0.0, 0.516], ["N", 0.1667, 0.3333, 0.516], ["N", 0.3333, 0.6667, 0.516], ["N", 0.3333, 0.1667, 0.516], ["N", 0.5, 0.5, 0.516], ["N", 0.6667, 0.8333, 0.516], ["N", 0.5, 0.0, 0.516], ["N", 0.6667, 0.3333, 0.516], ["N", 0.8333, 0.6667, 0.516], ["N", 0.8333, 0.1667, 0.516], ["Ga", 0.0, 0.5, 0.4753], ["Ga", 0.1667, 0.8333, 0.4753], ["Ga", 0.0, 0.0, 0.4753], ["Ga", 0.1667, 0.3333, 0.4753], ["Ga", 0.3333, 0.6667, 0.4753], ["Ga", 0.3333, 0.1667, 0.4753], ["Ga", 0.5, 0.5, 0.4753], ["Ga", 0.6667, 0.8333, 0.4753], ["Ga", 0.5, 0.0, 0.4753], ["Ga", 0.6667, 0.3333, 0.4753], ["Ga", 0.8333, 0.6667, 0.4753], ["Ga", 0.8333, 0.1667, 0.4753], ["N", 0.1667, 0.6667, 0.462], ["N", 0.3333, 1.0, 0.462], ["N", 0.1667, 0.1667, 0.462], ["N", 0.3333, 0.5, 0.462], ["N", 0.5, 0.8333, 0.462], ["N", 0.5, 0.3333, 0.462], ["N", 0.6667, 0.6667, 0.462], ["N", 0.8333, 1.0, 0.462], ["N", 0.6667, 0.1667, 0.462], ["N", 0.8333, 0.5, 0.462], ["N", 0.0, 0.8333, 0.462], ["N", 1.0, 0.3333, 0.462], ["Ga", 0.1667, 0.6667, 0.4213], ["Ga", 0.3333, 1.0, 0.4213], ["Ga", 0.1667, 0.1667, 0.4213], ["Ga", 0.3333, 0.5, 0.4213], ["Ga", 0.5, 0.8333, 0.4213], ["Ga", 0.5, 0.3333, 0.4213], ["Ga", 0.6667, 0.6667, 0.4213], ["Ga", 0.8333, 1.0, 0.4213], ["Ga", 0.6667, 0.1667, 0.4213], ["Ga", 0.8333, 0.5, 0.4213], ["Ga", 0.0, 0.8333, 0.4213], ["Ga", 1.0, 0.3333, 0.4213], ["N", 0.0, 0.5, 0.408], ["N", 0.1667, 0.8333, 0.408], ["N", 0.0, 0.0, 0.408], ["N", 0.1667, 0.3333, 0.408], ["N", 0.3333, 0.6667, 0.408], ["N", 0.3333, 0.1667, 0.408], ["N", 0.5, 0.5, 0.408], ["N", 0.6667, 0.8333, 0.408], ["N", 0.5, 0.0, 0.408], ["N", 0.6667, 0.3333, 0.408], ["N", 0.8333, 0.6667, 0.408], ["N", 0.8333, 0.1667, 0.408], ["Ga", 0.0, 0.5, 0.3673], ["Ga", 0.1667, 0.8333, 0.3673], ["Ga", 0.0, 0.0, 0.3673], ["Ga", 0.1667, 0.3333, 0.3673], ["Ga", 0.3333, 0.6667, 0.3673], ["Ga", 0.3333, 0.1667, 0.3673], ["Ga", 0.5, 0.5, 0.3673], ["Ga", 0.6667, 0.8333, 0.3673], ["Ga", 0.5, 0.0, 0.3673], ["Ga", 0.6667, 0.3333, 0.3673], ["Ga", 0.8333, 0.6667, 0.3673], ["Ga", 0.8333, 0.1667, 0.3673], ["N", 0.1667, 0.6667, 0.354], ["N", 0.3333, 1.0, 0.354], ["N", 0.1667, 0.1667, 0.354], ["N", 0.3333, 0.5, 0.354], ["N", 0.5, 0.8333, 0.354], ["N", 0.5, 0.3333, 0.354], ["N", 0.6667, 0.6667, 0.354], ["N", 0.8333, 1.0, 0.354], ["N", 0.6667, 0.1667, 0.354], ["N", 0.8333, 0.5, 0.354], ["N", 0.0, 0.8333, 0.354], ["N", 1.0, 0.3333, 0.354], ["H", 0.3333, 1.0, 0.3328], ["H", 0.1667, 0.1667, 0.3328], ["H", 0.3333, 0.5, 0.3328], ["H", 0.5, 0.8333, 0.3328], ["H", 0.6667, 0.6667, 0.3328], ["H", 0.6667, 0.1667, 0.3328], ["H", 0.8333, 0.5, 0.3328], ["H", 0.0, 0.8333, 0.3328], ["H", 1.0, 0.3333, 0.3328], ["Ga", 0.0045, 0.5054, 0.0004], ["Ga", 0.1721, 0.8345, 0.001], ["Ga", 0.999, 0.0037, 0.0005], ["Ga", 0.1788, 0.3521, 0.001], ["Ga", 0.3251, 0.6511, 0.0003], ["Ga", 0.3392, 0.1689, 0.0017], ["Ga", 0.507, 0.5068, 0.0011], ["Ga", 0.6691, 0.8392, 0.0003], ["Ga", 0.4928, 0.002, 0.0045], ["Ga", 0.6643, 0.3348, 0.9993], ["Ga", 0.8354, 0.6697, 0.9988], ["Ga", 0.8401, 0.183, 0.9958], ["N", 0.1704, 0.668, 0.0142], ["N", 0.3295, 0.999, 0.0167], ["N", 0.1702, 0.1739, 0.011], ["N", 0.3441, 0.5032, 0.0171], ["N", 0.4937, 0.8302, 0.0107], ["N", 0.503, 0.3387, 0.0142], ["N", 0.6743, 0.6738, 0.0135], ["N", 0.8343, 0.0128, 0.0125], ["N", 0.6668, 0.1671, 0.012], ["N", 0.8326, 0.5021, 0.012], ["N", 0.0028, 0.8341, 0.0126], ["N", 0.0058, 0.3385, 0.0131], ["Ga", 0.1673, 0.6667, 0.0542], ["Ga", 0.3321, 0.9994, 0.056], ["Ga", 0.1673, 0.168, 0.0534], ["Ga", 0.3346, 0.5, 0.0559], ["Ga", 0.4987, 0.8314, 0.0537], ["Ga", 0.5007, 0.3345, 0.0542], ["Ga", 0.6679, 0.6672, 0.0539], ["Ga", 0.8336, 0.0029, 0.0532], ["Ga", 0.6686, 0.1679, 0.0536], ["Ga", 0.8332, 0.5007, 0.0533], ["Ga", 0.0, 0.8328, 0.0536], ["Ga", 0.0004, 0.3333, 0.0537], ["N", 0.0, 0.5, 0.0673], ["N", 0.1667, 0.8333, 0.0673], ["N", 0.0, 0.0, 0.0673], ["N", 0.1667, 0.3333, 0.0673], ["N", 0.3333, 0.6667, 0.0673], ["N", 0.3333, 0.1667, 0.0673], ["N", 0.5, 0.5, 0.0673], ["N", 0.6667, 0.8333, 0.0673], ["N", 0.5, 0.0, 0.0673], ["N", 0.6667, 0.3333, 0.0673], ["N", 0.8333, 0.6667, 0.0673], ["N", 0.8333, 0.1667, 0.0673], ["Ga", 0.0, 0.5, 0.108], ["Ga", 0.1667, 0.8333, 0.108], ["Ga", 0.0, 0.0, 0.108], ["Ga", 0.1667, 0.3333, 0.108], ["Ga", 0.3333, 0.6667, 0.108], ["Ga", 0.3333, 0.1667, 0.108], ["Ga", 0.5, 0.5, 0.108], ["Ga", 0.6667, 0.8333, 0.108], ["Ga", 0.5, 0.0, 0.108], ["Ga", 0.6667, 0.3333, 0.108], ["Ga", 0.8333, 0.6667, 0.108], ["Ga", 0.8333, 0.1667, 0.108], ["N", 0.1667, 0.6667, 0.1213], ["N", 0.3333, 1.0, 0.1213], ["N", 0.1667, 0.1667, 0.1213], ["N", 0.3333, 0.5, 0.1213], ["N", 0.5, 0.8333, 0.1213], ["N", 0.5, 0.3333, 0.1213], ["N", 0.6667, 0.6667, 0.1213], ["N", 0.8333, 1.0, 0.1213], ["N", 0.6667, 0.1667, 0.1213], ["N", 0.8333, 0.5, 0.1213], ["N", 0.0, 0.8333, 0.1213], ["N", 1.0, 0.3333, 0.1213], ["Ga", 0.1667, 0.6667, 0.162], ["Ga", 0.3333, 1.0, 0.162], ["Ga", 0.1667, 0.1667, 0.162], ["Ga", 0.3333, 0.5, 0.162], ["Ga", 0.5, 0.8333, 0.162], ["Ga", 0.5, 0.3333, 0.162], ["Ga", 0.6667, 0.6667, 0.162], ["Ga", 0.8333, 1.0, 0.162], ["Ga", 0.6667, 0.1667, 0.162], ["Ga", 0.8333, 0.5, 0.162], ["Ga", 0.0, 0.8333, 0.162], ["Ga", 1.0, 0.3333, 0.162], ["N", 0.0, 0.5, 0.1753], ["N", 0.1667, 0.8333, 0.1753], ["N", 0.0, 0.0, 0.1753], ["N", 0.1667, 0.3333, 0.1753], ["N", 0.3333, 0.6667, 0.1753], ["N", 0.3333, 0.1667, 0.1753], ["N", 0.5, 0.5, 0.1753], ["N", 0.6667, 0.8333, 0.1753], ["N", 0.5, 0.0, 0.1753], ["N", 0.6667, 0.3333, 0.1753], ["N", 0.8333, 0.6667, 0.1753], ["N", 0.8333, 0.1667, 0.1753], ["Ga", 0.0, 0.5, 0.216], ["Ga", 0.1667, 0.8333, 0.216], ["Ga", 0.0, 0.0, 0.216], ["Ga", 0.1667, 0.3333, 0.216], ["Ga", 0.3333, 0.6667, 0.216], ["Ga", 0.3333, 0.1667, 0.216], ["Ga", 0.5, 0.5, 0.216], ["Ga", 0.6667, 0.8333, 0.216], ["Ga", 0.5, 0.0, 0.216], ["Ga", 0.6667, 0.3333, 0.216], ["Ga", 0.8333, 0.6667, 0.216], ["Ga", 0.8333, 0.1667, 0.216], ["N", 0.1667, 0.6667, 0.2293], ["N", 0.3333, 1.0, 0.2293], ["N", 0.1667, 0.1667, 0.2293], ["N", 0.3333, 0.5, 0.2293], ["N", 0.5, 0.8333, 0.2293], ["N", 0.5, 0.3333, 0.2293], ["N", 0.6667, 0.6667, 0.2293], ["N", 0.8333, 1.0, 0.2293], ["N", 0.6667, 0.1667, 0.2293], ["N", 0.8333, 0.5, 0.2293], ["N", 0.0, 0.8333, 0.2293], ["N", 1.0, 0.3333, 0.2293], ["H", 0.3333, 1.0, 0.2505], ["H", 0.1667, 0.1667, 0.2505], ["H", 0.3333, 0.5, 0.2505], ["H", 0.5, 0.8333, 0.2505], ["H", 0.6667, 0.6667, 0.2505], ["H", 0.6667, 0.1667, 0.2505], ["H", 0.8333, 0.5, 0.2505], ["H", 0.0, 0.8333, 0.2505], ["H", 1.0, 0.3333, 0.2505], ["O", 0.5724, 0.8755, 0.8387], ["O", 0.5561, 0.1338, 0.8253], ["O", 0.8279, 0.8739, 0.9169], ["Si", 0.2879, 0.2278, 0.7661], ["Si", 0.3524, 0.4826, 0.9482], ["Ge", 0.0468, 0.4528, 0.8803], ["Si", 0.4238, 0.4266, 0.8189], ["O", 0.2237, 0.239, 0.8959], ["O", 0.9798, 0.8809, 0.8152], ["O", 0.6715, 0.141, 0.6627], ["Si", 0.8845, 0.0447, 0.7002], ["Ge", 0.9215, 0.4358, 0.8233], ["O", 0.9202, 0.544, 0.7498], ["Ge", 0.7168, 0.5201, 0.799], ["O", 0.5643, 0.5243, 0.6221], ["O", 0.5236, 0.0173, 0.6191], ["O", 0.0499, 0.4045, 0.7264], ["Si", 0.5902, 0.1599, 0.636], ["Ge", 0.5087, 0.99, 0.8458], ["O", 0.456, 0.1335, 0.6584], ["O", 0.2656, 0.4125, 0.7027], ["O", 0.0077, 0.8229, 0.7506], ["O", 0.8587, 0.5511, 0.8195], ["O", 0.141, 0.3884, 0.8631], ["O", 0.2852, 0.9337, 0.7503], ["Si", 0.1485, 0.9099, 0.769], ["O", 0.6458, 0.3245, 0.9617], ["O", 0.8618, 0.2583, 0.9599], ["O", 0.3706, 0.5584, 0.9184], ["O", 0.413, 0.3471, 0.6716], ["O", 0.1996, 0.0821, 0.6612], ["O", 0.251, 0.5092, 0.97], ["Si", 0.0599, 0.5542, 0.7352], ["O", 0.1387, 0.2916, 0.6238], ["Ge", 0.424, 0.7063, 0.832], ["Ge", 0.9838, 0.1554, 0.6376], ["O", 0.8233, 0.6899, 0.9559], ["O", 0.6025, 0.6997, 0.8882], ["O", 0.8445, 0.8514, 0.8631], ["O", 0.7211, 0.6952, 0.6662], ["O", 0.5926, 0.5092, 0.8225], ["O", 0.1342, 0.6357, 0.6615], ["Si", 0.9948, 0.9276, 0.846], ["Si", 0.5134, 0.2037, 0.946], ["O", 0.1853, 0.6183, 0.758], ["Ge", 0.9937, 0.4743, 0.6531], ["O", 0.6854, 0.8374, 0.963], ["O", 0.9187, 0.0484, 0.6676], ["O", 0.2676, 0.3104, 0.947], ["Si", 0.2805, 0.2096, 0.9233], ["Si", 0.9314, 0.4046, 0.9421], ["Ge", 0.183, 0.8922, 0.935], ["O", 0.7991, 0.1292, 0.7072], ["O", 0.1743, 0.8924, 0.621], ["O", 0.628, 0.7845, 0.6249], ["O", 0.9564, 0.4731, 0.6193], ["O", 0.482, 0.8274, 0.9118], ["O", 0.5712, 0.0941, 0.7676], ["O", 0.5204, 0.0829, 0.7123], ["O", 0.4074, 0.5852, 0.6612], ["Si", 0.6887, 0.671, 0.6334], ["Si", 0.8747, 0.6663, 0.747], ["O", 0.2976, 0.9046, 0.9055], ["O", 0.0211, 0.5312, 0.9635], ["Si", 0.4558, 0.6845, 0.8961], ["O", 0.0841, 0.6662, 0.7109], ["O", 0.985, 0.3083, 0.6632], ["O", 0.4983, 0.5299, 0.9637], ["Si", 0.8707, 0.6283, 0.9268], ["O", 0.0349, 0.8149, 0.6678], ["Ge", 0.1869, 0.2587, 0.862], ["Si", 0.4111, 0.4843, 0.6851], ["Si", 0.0969, 0.9386, 0.6431], ["Ge", 0.1922, 0.6794, 0.7916], ["O", 0.8366, 0.1313, 0.6199], ["O", 0.7611, 0.6358, 0.7716], ["O", 0.0323, 0.75, 0.9231], ["O", 0.9002, 0.3927, 0.8588], ["O", 0.3651, 0.2281, 0.6197], ["O", 0.4449, 0.2512, 0.9214], ["Si", 0.1284, 0.7515, 0.6816], ["Si", 0.8233, 0.8494, 0.9496], ["O", 0.0889, 0.8854, 0.8682], ["O", 0.5324, 0.0734, 0.9339], ["O", 0.3902, 0.5527, 0.8162], ["O", 0.0991, 0.5376, 0.8148], ["O", 0.8295, 0.2788, 0.8039], ["O", 0.2087, 0.3031, 0.7522], ["Ge", 0.6524, 0.2114, 0.7947], ["O", 0.8011, 0.6572, 0.7175], ["O", 0.5522, 0.0525, 0.8801], ["O", 0.0152, 0.392, 0.9148], ["O", 0.1204, 0.6378, 0.8813], ["O", 0.4036, 0.2212, 0.7456], ["O", 0.1813, 0.0678, 0.7762], ["O", 0.183, 0.0466, 0.9316], ["O", 0.8347, 0.715, 0.6186], ["Ge", 0.8207, 0.2499, 0.6819], ["O", 0.6374, 0.3528, 0.7844], ["O", 0.1442, 0.8066, 0.7938], ["O", 0.3698, 0.6583, 0.8672], ["O", 0.7891, 0.6379, 0.9001], ["O", 0.856, 0.4239, 0.6793], ["O", 0.325, 0.8815, 0.8485], ["O", 0.3611, 0.7642, 0.8048], ["Ge", 0.4542, 0.9904, 0.6815], ["O", 0.3684, 0.3255, 0.7924], ["Si", 0.4756, 0.968, 0.9078], ["Si", 0.7117, 0.7086, 0.6995], ["Ge", 0.4634, 0.7442, 0.644], ["O", 0.232, 0.8439, 0.9649], ["O", 0.0601, 0.0984, 0.8501], ["Ge", 0.4436, 0.0854, 0.744], ["O", 0.3937, 0.126, 0.9694], ["O", 0.5028, 0.8686, 0.6706], ["O", 0.8402, 0.4707, 0.9276], ["O", 0.0336, 0.152, 0.7156], ["O", 0.545, 0.5903, 0.7052], ["O", 0.3499, 0.3322, 0.8461], ["O", 0.2776, 0.8878, 0.6872], ["O", 0.3378, 0.713, 0.6201], ["Ge", 0.1905, 0.8114, 0.8724], ["Si", 0.1377, 0.3176, 0.7237], ["O", 0.7828, 0.8782, 0.7081], ["Si", 0.7689, 0.768, 0.8903], ["Si", 0.3525, 0.2081, 0.6522], ["O", 0.0089, 0.9994, 0.6238], ["O", 0.9651, 0.9638, 0.964], ["O", 0.6607, 0.3057, 0.6211]]}, "structure_after_r2scan": {"lattice_angstrom": [[9.567, 5.524, 0.0], [-9.567, 5.524, 0.0], [0.0, 0.0, 48.102]], "sites_fractional": [["Ga", 0.9967, 0.4975, 0.5826], ["Ga", 0.1676, 0.8381, 0.5847], ["Ga", 0.9992, 0.9939, 0.5834], ["Ga", 0.1613, 0.3252, 0.5858], ["Ga", 0.3319, 0.667, 0.5835], ["Ga", 0.3349, 0.1693, 0.5837], ["Ga", 0.5037, 0.4972, 0.5852], ["Ga", 0.6624, 0.8298, 0.5833], ["Ga", 0.5011, 0.0006, 0.5819], ["Ga", 0.6663, 0.3311, 0.5838], ["Ga", 0.8317, 0.6682, 0.5823], ["Ga", 0.8334, 0.1644, 0.5827], ["N", 0.1645, 0.6681, 0.5711], ["N", 0.3343, 0.0018, 0.5702], ["N", 0.1648, 0.1626, 0.5704], ["N", 0.3317, 0.4957, 0.5729], ["N", 0.5, 0.8327, 0.5698], ["N", 0.5019, 0.3338, 0.5698], ["N", 0.6629, 0.6663, 0.5693], ["N", 0.8319, 0.9934, 0.5703], ["N", 0.6695, 0.167, 0.5692], ["N", 0.8299, 0.4999, 0.5701], ["N", 0.0007, 0.8317, 0.5694], ["N", 0.001, 0.3323, 0.5699], ["Ga", 0.1662, 0.6674, 0.53], ["Ga", 0.3331, 0.0006, 0.5297], ["Ga", 0.1665, 0.1664, 0.5299], ["Ga", 0.3332, 0.4986, 0.5308], ["Ga", 0.5006, 0.8334, 0.5293], ["Ga", 0.5006, 0.3338, 0.5297], ["Ga", 0.6658, 0.6665, 0.5293], ["Ga", 0.8331, 0.9986, 0.5296], ["Ga", 0.6674, 0.1674, 0.5292], ["Ga", 0.8322, 0.4997, 0.5296], ["Ga", 0.0004, 0.8334, 0.5293], ["Ga", 0.0007, 0.3331, 0.5296], ["N", 0.0, 0.5, 0.516], ["N", 0.1667, 0.8333, 0.516], ["N", 0.0, 0.0, 0.516], ["N", 0.1667, 0.3333, 0.516], ["N", 0.3333, 0.6667, 0.516], ["N", 0.3333, 0.1667, 0.516], ["N", 0.5, 0.5, 0.516], ["N", 0.6667, 0.8333, 0.516], ["N", 0.5, 0.0, 0.516], ["N", 0.6667, 0.3333, 0.516], ["N", 0.8333, 0.6667, 0.516], ["N", 0.8333, 0.1667, 0.516], ["Ga", 0.0, 0.5, 0.4753], ["Ga", 0.1667, 0.8333, 0.4753], ["Ga", 0.0, 0.0, 0.4753], ["Ga", 0.1667, 0.3333, 0.4753], ["Ga", 0.3333, 0.6667, 0.4753], ["Ga", 0.3333, 0.1667, 0.4753], ["Ga", 0.5, 0.5, 0.4753], ["Ga", 0.6667, 0.8333, 0.4753], ["Ga", 0.5, 0.0, 0.4753], ["Ga", 0.6667, 0.3333, 0.4753], ["Ga", 0.8333, 0.6667, 0.4753], ["Ga", 0.8333, 0.1667, 0.4753], ["N", 0.1667, 0.6667, 0.462], ["N", 0.3333, 1.0, 0.462], ["N", 0.1667, 0.1667, 0.462], ["N", 0.3333, 0.5, 0.462], ["N", 0.5, 0.8333, 0.462], ["N", 0.5, 0.3333, 0.462], ["N", 0.6667, 0.6667, 0.462], ["N", 0.8333, 1.0, 0.462], ["N", 0.6667, 0.1667, 0.462], ["N", 0.8333, 0.5, 0.462], ["N", 0.0, 0.8333, 0.462], ["N", 1.0, 0.3333, 0.462], ["Ga", 0.1667, 0.6667, 0.4213], ["Ga", 0.3333, 1.0, 0.4213], ["Ga", 0.1667, 0.1667, 0.4213], ["Ga", 0.3333, 0.5, 0.4213], ["Ga", 0.5, 0.8333, 0.4213], ["Ga", 0.5, 0.3333, 0.4213], ["Ga", 0.6667, 0.6667, 0.4213], ["Ga", 0.8333, 1.0, 0.4213], ["Ga", 0.6667, 0.1667, 0.4213], ["Ga", 0.8333, 0.5, 0.4213], ["Ga", 0.0, 0.8333, 0.4213], ["Ga", 1.0, 0.3333, 0.4213], ["N", 0.0, 0.5, 0.408], ["N", 0.1667, 0.8333, 0.408], ["N", 0.0, 0.0, 0.408], ["N", 0.1667, 0.3333, 0.408], ["N", 0.3333, 0.6667, 0.408], ["N", 0.3333, 0.1667, 0.408], ["N", 0.5, 0.5, 0.408], ["N", 0.6667, 0.8333, 0.408], ["N", 0.5, 0.0, 0.408], ["N", 0.6667, 0.3333, 0.408], ["N", 0.8333, 0.6667, 0.408], ["N", 0.8333, 0.1667, 0.408], ["Ga", 0.0, 0.5, 0.3673], ["Ga", 0.1667, 0.8333, 0.3673], ["Ga", 0.0, 0.0, 0.3673], ["Ga", 0.1667, 0.3333, 0.3673], ["Ga", 0.3333, 0.6667, 0.3673], ["Ga", 0.3333, 0.1667, 0.3673], ["Ga", 0.5, 0.5, 0.3673], ["Ga", 0.6667, 0.8333, 0.3673], ["Ga", 0.5, 0.0, 0.3673], ["Ga", 0.6667, 0.3333, 0.3673], ["Ga", 0.8333, 0.6667, 0.3673], ["Ga", 0.8333, 0.1667, 0.3673], ["N", 0.1667, 0.6667, 0.354], ["N", 0.3333, 1.0, 0.354], ["N", 0.1667, 0.1667, 0.354], ["N", 0.3333, 0.5, 0.354], ["N", 0.5, 0.8333, 0.354], ["N", 0.5, 0.3333, 0.354], ["N", 0.6667, 0.6667, 0.354], ["N", 0.8333, 1.0, 0.354], ["N", 0.6667, 0.1667, 0.354], ["N", 0.8333, 0.5, 0.354], ["N", 0.0, 0.8333, 0.354], ["N", 1.0, 0.3333, 0.354], ["H", 0.3333, 1.0, 0.3328], ["H", 0.1667, 0.1667, 0.3328], ["H", 0.3333, 0.5, 0.3328], ["H", 0.5, 0.8333, 0.3328], ["H", 0.6667, 0.6667, 0.3328], ["H", 0.6667, 0.1667, 0.3328], ["H", 0.8333, 0.5, 0.3328], ["H", 0.0, 0.8333, 0.3328], ["H", 1.0, 0.3333, 0.3328], ["Ga", 0.0026, 0.503, 0.0001], ["Ga", 0.1702, 0.83, 0.0013], ["Ga", 0.9972, 0.0017, 0.9988], ["Ga", 0.1779, 0.3511, 0.0004], ["Ga", 0.3246, 0.6519, 0.9995], ["Ga", 0.3399, 0.1627, 0.0019], ["Ga", 0.5041, 0.5037, 0.0008], ["Ga", 0.6667, 0.8385, 0.9987], ["Ga", 0.4877, 0.0074, 0.001], ["Ga", 0.6654, 0.334, 0.9992], ["Ga", 0.8333, 0.6683, 0.9985], ["Ga", 0.8386, 0.1814, 0.9957], ["N", 0.1682, 0.6639, 0.0142], ["N", 0.3237, 0.994, 0.0174], ["N", 0.1705, 0.172, 0.0098], ["N", 0.3429, 0.5035, 0.0167], ["N", 0.4927, 0.8336, 0.0093], ["N", 0.5016, 0.3356, 0.0137], ["N", 0.6717, 0.6725, 0.0129], ["N", 0.8331, 0.0101, 0.0118], ["N", 0.6665, 0.1665, 0.012], ["N", 0.8324, 0.5023, 0.012], ["N", 0.0011, 0.833, 0.0118], ["N", 0.0051, 0.3369, 0.0129], ["Ga", 0.1672, 0.6662, 0.0543], ["Ga", 0.3322, 0.9989, 0.0562], ["Ga", 0.1671, 0.1675, 0.053], ["Ga", 0.3346, 0.5004, 0.0556], ["Ga", 0.4985, 0.8328, 0.0528], ["Ga", 0.5007, 0.3343, 0.0541], ["Ga", 0.6677, 0.6673, 0.0536], ["Ga", 0.8331, 0.0025, 0.0528], ["Ga", 0.6677, 0.1668, 0.0532], ["Ga", 0.833, 0.5007, 0.0534], ["Ga", 0.0, 0.8329, 0.0534], ["Ga", 0.0001, 0.3331, 0.0536], ["N", 0.0, 0.5, 0.0673], ["N", 0.1667, 0.8333, 0.0673], ["N", 0.0, 0.0, 0.0673], ["N", 0.1667, 0.3333, 0.0673], ["N", 0.3333, 0.6667, 0.0673], ["N", 0.3333, 0.1667, 0.0673], ["N", 0.5, 0.5, 0.0673], ["N", 0.6667, 0.8333, 0.0673], ["N", 0.5, 0.0, 0.0673], ["N", 0.6667, 0.3333, 0.0673], ["N", 0.8333, 0.6667, 0.0673], ["N", 0.8333, 0.1667, 0.0673], ["Ga", 0.0, 0.5, 0.108], ["Ga", 0.1667, 0.8333, 0.108], ["Ga", 0.0, 0.0, 0.108], ["Ga", 0.1667, 0.3333, 0.108], ["Ga", 0.3333, 0.6667, 0.108], ["Ga", 0.3333, 0.1667, 0.108], ["Ga", 0.5, 0.5, 0.108], ["Ga", 0.6667, 0.8333, 0.108], ["Ga", 0.5, 0.0, 0.108], ["Ga", 0.6667, 0.3333, 0.108], ["Ga", 0.8333, 0.6667, 0.108], ["Ga", 0.8333, 0.1667, 0.108], ["N", 0.1667, 0.6667, 0.1213], ["N", 0.3333, 1.0, 0.1213], ["N", 0.1667, 0.1667, 0.1213], ["N", 0.3333, 0.5, 0.1213], ["N", 0.5, 0.8333, 0.1213], ["N", 0.5, 0.3333, 0.1213], ["N", 0.6667, 0.6667, 0.1213], ["N", 0.8333, 1.0, 0.1213], ["N", 0.6667, 0.1667, 0.1213], ["N", 0.8333, 0.5, 0.1213], ["N", 0.0, 0.8333, 0.1213], ["N", 1.0, 0.3333, 0.1213], ["Ga", 0.1667, 0.6667, 0.162], ["Ga", 0.3333, 1.0, 0.162], ["Ga", 0.1667, 0.1667, 0.162], ["Ga", 0.3333, 0.5, 0.162], ["Ga", 0.5, 0.8333, 0.162], ["Ga", 0.5, 0.3333, 0.162], ["Ga", 0.6667, 0.6667, 0.162], ["Ga", 0.8333, 1.0, 0.162], ["Ga", 0.6667, 0.1667, 0.162], ["Ga", 0.8333, 0.5, 0.162], ["Ga", 0.0, 0.8333, 0.162], ["Ga", 1.0, 0.3333, 0.162], ["N", 0.0, 0.5, 0.1753], ["N", 0.1667, 0.8333, 0.1753], ["N", 0.0, 0.0, 0.1753], ["N", 0.1667, 0.3333, 0.1753], ["N", 0.3333, 0.6667, 0.1753], ["N", 0.3333, 0.1667, 0.1753], ["N", 0.5, 0.5, 0.1753], ["N", 0.6667, 0.8333, 0.1753], ["N", 0.5, 0.0, 0.1753], ["N", 0.6667, 0.3333, 0.1753], ["N", 0.8333, 0.6667, 0.1753], ["N", 0.8333, 0.1667, 0.1753], ["Ga", 0.0, 0.5, 0.216], ["Ga", 0.1667, 0.8333, 0.216], ["Ga", 0.0, 0.0, 0.216], ["Ga", 0.1667, 0.3333, 0.216], ["Ga", 0.3333, 0.6667, 0.216], ["Ga", 0.3333, 0.1667, 0.216], ["Ga", 0.5, 0.5, 0.216], ["Ga", 0.6667, 0.8333, 0.216], ["Ga", 0.5, 0.0, 0.216], ["Ga", 0.6667, 0.3333, 0.216], ["Ga", 0.8333, 0.6667, 0.216], ["Ga", 0.8333, 0.1667, 0.216], ["N", 0.1667, 0.6667, 0.2293], ["N", 0.3333, 1.0, 0.2293], ["N", 0.1667, 0.1667, 0.2293], ["N", 0.3333, 0.5, 0.2293], ["N", 0.5, 0.8333, 0.2293], ["N", 0.5, 0.3333, 0.2293], ["N", 0.6667, 0.6667, 0.2293], ["N", 0.8333, 1.0, 0.2293], ["N", 0.6667, 0.1667, 0.2293], ["N", 0.8333, 0.5, 0.2293], ["N", 0.0, 0.8333, 0.2293], ["N", 1.0, 0.3333, 0.2293], ["H", 0.3333, 1.0, 0.2505], ["H", 0.1667, 0.1667, 0.2505], ["H", 0.3333, 0.5, 0.2505], ["H", 0.5, 0.8333, 0.2505], ["H", 0.6667, 0.6667, 0.2505], ["H", 0.6667, 0.1667, 0.2505], ["H", 0.8333, 0.5, 0.2505], ["H", 0.0, 0.8333, 0.2505], ["H", 1.0, 0.3333, 0.2505], ["O", 0.5675, 0.8648, 0.8367], ["O", 0.5529, 0.1245, 0.8253], ["O", 0.8255, 0.8656, 0.9144], ["Si", 0.2712, 0.2138, 0.7676], ["Si", 0.3485, 0.4726, 0.9473], ["Ge", 0.0468, 0.4367, 0.8794], ["Si", 0.4219, 0.4035, 0.8205], ["O", 0.2155, 0.182, 0.8946], ["O", 0.007, 0.8888, 0.8131], ["O", 0.6603, 0.1352, 0.664], ["Si", 0.8733, 0.0378, 0.7003], ["Ge", 0.9157, 0.3968, 0.8208], ["O", 0.9118, 0.5378, 0.7507], ["Ge", 0.7048, 0.4809, 0.7989], ["O", 0.5583, 0.5216, 0.6221], ["O", 0.5136, 0.0125, 0.6197], ["O", 0.0386, 0.3973, 0.7263], ["Si", 0.5792, 0.1531, 0.6372], ["Ge", 0.5053, 0.9786, 0.8449], ["O", 0.4445, 0.1259, 0.6598], ["O", 0.2566, 0.4067, 0.7035], ["O", 0.9838, 0.8108, 0.759], ["O", 0.8498, 0.51, 0.8183], ["O", 0.1619, 0.3809, 0.8684], ["O", 0.2528, 0.9098, 0.7629], ["Si", 0.1055, 0.8916, 0.7832], ["O", 0.6541, 0.3261, 0.9613], ["O", 0.8622, 0.252, 0.9592], ["O", 0.3747, 0.5504, 0.9176], ["O", 0.4026, 0.3421, 0.6718], ["O", 0.1884, 0.0768, 0.6613], ["O", 0.2499, 0.5032, 0.9689], ["Si", 0.0489, 0.5481, 0.7349], ["O", 0.1283, 0.286, 0.6234], ["Ge", 0.4193, 0.694, 0.8328], ["Ge", 0.9736, 0.1509, 0.6378], ["O", 0.8247, 0.6872, 0.9541], ["O", 0.6011, 0.6944, 0.8854], ["O", 0.8429, 0.8275, 0.8592], ["O", 0.7138, 0.6839, 0.6674], ["O", 0.5863, 0.459, 0.8247], ["O", 0.1192, 0.6295, 0.6605], ["Si", 0.999, 0.9193, 0.8448], ["Si", 0.5254, 0.1967, 0.9465], ["O", 0.1795, 0.6147, 0.7565], ["Ge", 0.9807, 0.4656, 0.6529], ["O", 0.6801, 0.826, 0.9613], ["O", 0.9043, 0.0408, 0.6674], ["O", 0.2567, 0.301, 0.9441], ["Si", 0.2774, 0.1919, 0.9244], ["Si", 0.9302, 0.3988, 0.9415], ["Ge", 0.1853, 0.8757, 0.9351], ["O", 0.7873, 0.1214, 0.7078], ["O", 0.1657, 0.8887, 0.6211], ["O", 0.6217, 0.7804, 0.6263], ["O", 0.9457, 0.4614, 0.6189], ["O", 0.4876, 0.8204, 0.9133], ["O", 0.5451, 0.0542, 0.7686], ["O", 0.4836, 0.0498, 0.7162], ["O", 0.3995, 0.5808, 0.6623], ["Si", 0.6819, 0.6663, 0.6344], ["Si", 0.8613, 0.6569, 0.7504], ["O", 0.2978, 0.8912, 0.9052], ["O", 0.0171, 0.5259, 0.9631], ["Si", 0.4572, 0.6797, 0.8961], ["O", 0.0669, 0.6563, 0.7102], ["O", 0.9738, 0.301, 0.6632], ["O", 0.4913, 0.511, 0.9632], ["Si", 0.8701, 0.6222, 0.9256], ["O", 0.0189, 0.8078, 0.6671], ["Ge", 0.1816, 0.2357, 0.8632], ["Si", 0.4022, 0.4784, 0.6861], ["Si", 0.0865, 0.9337, 0.6431], ["Ge", 0.1772, 0.6536, 0.7914], ["O", 0.8277, 0.1277, 0.6196], ["O", 0.7389, 0.6068, 0.7742], ["O", 0.0329, 0.744, 0.9211], ["O", 0.906, 0.3538, 0.8566], ["O", 0.358, 0.2209, 0.6202], ["O", 0.4434, 0.2412, 0.9246], ["Si", 0.11, 0.742, 0.6811], ["Si", 0.8199, 0.8434, 0.9476], ["O", 0.0929, 0.8803, 0.8667], ["O", 0.5422, 0.0703, 0.9323], ["O", 0.4122, 0.5433, 0.8228], ["O", 0.0899, 0.4923, 0.8104], ["O", 0.8177, 0.2399, 0.8018], ["O", 0.195, 0.2904, 0.7525], ["Ge", 0.6413, 0.1804, 0.7929], ["O", 0.7947, 0.6568, 0.7203], ["O", 0.5496, 0.0372, 0.8793], ["O", 0.0161, 0.3873, 0.9146], ["O", 0.1003, 0.6192, 0.8766], ["O", 0.3779, 0.192, 0.7471], ["O", 0.1638, 0.0647, 0.781], ["O", 0.1976, 0.037, 0.9384], ["O", 0.827, 0.7119, 0.6189], ["Ge", 0.8112, 0.2434, 0.6827], ["O", 0.6327, 0.3233, 0.7809], ["O", 0.111, 0.759, 0.8007], ["O", 0.3649, 0.6638, 0.8687], ["O", 0.7871, 0.629, 0.8987], ["O", 0.8435, 0.416, 0.679], ["O", 0.3212, 0.8724, 0.8469], ["O", 0.3468, 0.7289, 0.8043], ["Ge", 0.4363, 0.9795, 0.6833], ["O", 0.3645, 0.3265, 0.7914], ["Si", 0.4778, 0.9581, 0.9074], ["Si", 0.7041, 0.7014, 0.7007], ["Ge", 0.4564, 0.7398, 0.6451], ["O", 0.2312, 0.8277, 0.9654], ["O", 0.0435, 0.0838, 0.85], ["Ge", 0.403, 0.0458, 0.7486], ["O", 0.4253, 0.1092, 0.9729], ["O", 0.49, 0.8629, 0.6716], ["O", 0.8415, 0.4654, 0.926], ["O", 0.0239, 0.1471, 0.7147], ["O", 0.5374, 0.5827, 0.706], ["O", 0.3364, 0.2953, 0.8454], ["O", 0.2583, 0.8785, 0.6859], ["O", 0.3335, 0.7068, 0.6203], ["Ge", 0.1873, 0.797, 0.8706], ["Si", 0.1273, 0.3104, 0.7242], ["O", 0.7729, 0.8715, 0.7079], ["Si", 0.7674, 0.7575, 0.8879], ["Si", 0.3427, 0.2019, 0.6528], ["O", 0.0009, 0.9964, 0.6236], ["O", 0.9578, 0.9625, 0.9622], ["O", 0.6506, 0.2978, 0.6217]]}, "definitions": "The barrier for holes is the channel's valence edge less the insulator's, and that for electrons is the insulator's conduction edge less the channel's. By our own rule, the glass's valence edge passes over one filled level for every 20 anions, which in oxides usually puts it 0.2 to 0.7 eV under the highest, and with nitrogen can put it further. Its conduction edge passes over up to as many empty levels that are spread over fewer than ten atoms.", "run_times": ["r²SCAN and HSE06 on the channel's crystal (4 atoms): 11 s on 16 vCPUs (Intel Xeon).", "melt, quench and vibrations of the glass with PET-MAD, 6 runs (114 atoms): 1,279 to 2,424 s each on 4 vCPUs (AMD EPYC, Intel Xeon).", "r²SCAN relaxation of the glass in the DFT code, 6 runs (114 atoms): 92 to 279 s each on 16 vCPUs (AMD EPYC, Intel Xeon).", "levels of the glass in the DFT code, once with HSE06 and twice with dielectric-dependent PBE0, 6 runs (114 atoms): 265 to 495 s each on 16 vCPUs (AMD EPYC, Intel Xeon).", "melt and quench of the insulator on the channel with PET-MAD, 10 runs (297 atoms): 797 to 2,267 s each on 16 vCPUs (AMD EPYC, Intel Xeon).", "r²SCAN relaxation of the stack in the DFT code, 10 runs (387 atoms): 276 to 1,215 s each on 16 vCPUs (AMD EPYC, Intel Xeon)."]}